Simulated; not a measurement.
{"formula": "Tl2UCl5F", "space_group": "Cm", "property": "orbital make-up of the electronic states", "method": {"name": "r²SCAN+rVV10, with Löwdin's projections of the states", "program": "our DFT code", "known_error": "In our tests on 61 crystals, our DFT code and VASP agreed within 0.05 eV on a centre and 1 point on a share nine times in ten, but another choice of orbitals often changes a share by 10 to 60% of itself, and typically moves a centre by 0.1 eV, or by 0.3 for an early metal's d and 0.7 for a metal's p."}, "notes": ["Our DFT code projects the states on free atoms' orbitals, made orthogonal by Löwdin's method, and our own script averages over energy, so counts and shares are approximate.", "A shell's centre is the mean energy of the middle 80% of its filled states, over all its element's atoms, and its marks are the means around their 10% and 90% points. Its count includes its share of the bonds, so a formally empty shell has one too.", "What a shell has below the lowest energy that is counted, as in the 2s bands of N, O and F, is left out, so its count can be short.", "Energies are from the valence-band top, and states are counted down to −12 eV, or −17 for Tl 6s. A shell may have gaps between its marks, so its centre is a mean and needn't be a level. Weight in a distant band can pull a mark far out, and the centre too.", "In reality the 5f states of U are much changed by spin–orbit coupling and by correlation, which are left out, so their figures are only a rough guide.", "The shares of the highest filled and the lowest empty state are means over any states that are degenerate with them. Those within 0.3 eV can differ, since a flatter band nearby can outweigh that state.", "The rest of the states lies in shells that aren't named, such as most elements' outer s, or in no orbital, as between the atoms. Most metals' empty p shells aren't projected on, so their neighbours' counts and shares take in part of that weight.", "The d shell of U is wide enough to take in part of the neighbours' states, so its weight in the filled states can be too high.", "These states are calculated without spin–orbit coupling, which would split Tl 6p.", "The remaining notes are on the crystal's structure and ground state.", "The ground state's moments on uranium are the spins alone, without the orbital moments that spin–orbit coupling brings. The real moments on uranium, and their order, may be quite different, or they may vanish.", "r²SCAN puts the filled 5f levels of uranium too high and the empty ones too low, so the real gap may be much wider than r²SCAN's, as it was by 1.5 to 2 eV in our tests of three dioxides.", "With spin–orbit coupling a gap in r²SCAN+rVV10 is usually too narrow, so it needn't be nearer the real one than the gap without.", "r²SCAN+rVV10 can choose the wrong magnetic order, or give one to a crystal that really has none."], "caution": "The crystal's structure or ground state is in some doubt; see the notes after the results.", "structure": {"cell": {"a": 11.915, "b": 7.25, "c": 7.444, "beta": 128.38}, "sites": [["Tl", "2a", 0, 0, 0], ["Tl", "2a", 0.492, 0, 0.4707], ["U", "2a", 0.2423, 0, 0.7157], ["Cl", "2a", 0.5126, 0, 0.0585], ["Cl", "4b", 0.2117, 0.2528, 0.9391], ["Cl", "4b", 0.2951, 0.2546, 0.5201], ["F", "2a", 0.0297, 0, 0.4236]], "relaxed_in": "r²SCAN+rVV10", "starting_structure": "a calculated one from the Alexandria database"}, "values": {"filled_shells": {"Tl 6s": {"electrons_per_atom": 2.0, "centre_eV": -4.7, "lower_mark_eV": -6.2, "upper_mark_eV": -2.4}, "Tl 6p": {"electrons_per_atom": 0.5, "centre_eV": -3.95, "lower_mark_eV": -5.4, "upper_mark_eV": -2.9}, "U 6d": {"electrons_per_atom": 1.6, "centre_eV": -4.68, "lower_mark_eV": -6.1, "upper_mark_eV": -3.1}, "U 5f": {"electrons_per_atom": 2.8, "centre_eV": -1.04, "lower_mark_eV": -4.1, "upper_mark_eV": 0.0}, "Cl 3p": {"electrons_per_atom": 5.3, "centre_eV": -3.41, "lower_mark_eV": -4.7, "upper_mark_eV": -2.5}, "F 2p": {"electrons_per_atom": 5.4, "centre_eV": -5.75, "lower_mark_eV": -6.2, "upper_mark_eV": -4.7}}, "shares_within_0.3_eV_of_the_valence_band_top_percent": {"U 5f": 92, "Cl 3p": 6, "the rest": 1}, "shares_within_0.3_eV_of_the_conduction_band_bottom_percent": {"U 5f": 87, "Cl 3p": 8, "F 2p": 3, "U 6d": 1, "Tl 6p": 1, "the rest": 2}, "shares_of_the_highest_filled_state_percent": {"U 5f": 89, "Cl 3p": 10}, "shares_of_the_lowest_empty_state_percent": {"U 5f": 88, "Cl 3p": 7, "F 2p": 2, "U 6d": 1, "Tl 6p": 1, "the rest": 2}, "other_spins_edge_below_the_valence_band_top_eV": 2.08, "other_spins_edge_above_the_conduction_band_bottom_eV": 0.65, "top_and_bottom_have_opposite_spins": false}, "ground_state": {"method": "r²SCAN+rVV10", "program": "our DFT code", "energy_above_hull_meV_per_atom": 39, "magnetic_order": "ferromagnetic", "kind_of_order_is_decided_in_this_method": false}, "notes_on_the_results": {"notes": ["The remaining notes are on the crystal's structure and ground state.", "The crystal's relaxation began in space group I4mm with 9 atoms in the primitive cell, and didn't keep that symmetry.", "A partly filled 5f shell has several states in r²SCAN, and a calculation can end in one that is up to 0.1 eV per atom above the lowest, with another gap and another ranking of the magnetic orders. An order of the 5f electrons can distort a crystal far more here than it really does: in our tests it strained a cubic one by 3.5%. In our tests against measurement, r²SCAN bound uranium's fluorides and chlorides too strongly, by 0.06 to 0.24 eV per atom, and most at its highest valences.", "The magnetic order is undecided, since the lowest states are too close to rank with confidence."]}, "run_times": {"this_property": ["Our DFT code, r²SCAN+rVV10 single point with density of states (18 atoms, 48 k-points, 405-point k-mesh for the density of states, spin-polarised): 1.9 min on 16 vCPUs (AMD EPYC)."]}}